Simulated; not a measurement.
{"formula": "Fe2Ni", "space_group": "C2/m", "property": "relaxed structure and formation energy", "method": {"name": "r²SCAN", "program": "dft", "known_error": "On magnetic metals in our tests, it missed measured formation enthalpies by 0.08 eV per atom and volumes by 2% on average. Its competing phases and elements may have used any of our builds. Put on one zero, their energies agreed within 0.13 meV per atom in nine of ten, but about one magnetic run in fifty ended in another state."}, "notes": ["A learned potential took the relaxation's first steps, and DFT finished it. No distortion of lower symmetry was looked for, except any that an order of spins or orbitals brings, so the crystal may be unstable against one.", "The hull is built from a list of measured and predicted phases of these elements, in the same method. Most of those were relaxed by a learned potential and then loosely by DFT, which in a few left the potential's cell as it was.", "In our tests the cohesive energies of 22 transition metals missed by 0.4 eV per atom on average, and a compound carries its elements' errors in proportion.", "The states at the Fermi level are averaged over about 0.1 eV.", "A label such as Fe1 counts that element's sites, in the structure's order.", "The formation energy is relative to ferromagnetic bcc Fe and ferromagnetic fcc Ni.", "r²SCAN puts the magnetic metals Cr, Fe and Co too low in energy beside many of their compounds, so one that has been made can seem unstable, most of all where that element is among its competing phases. In our tests, the formation energies of CoSb, Co₂P, Zr₂Co, HfCo₂, FeGe, FeSi and Cr₃Si lay about 0.1 to 0.2 eV per atom above measured ones, but those of Pt's alloys with Cr or Fe (CrPt₃, FePt, FePt₃ and Fe₃Pt) lay about as far below.", "r²SCAN can give a metal moments that are too large, or that the real one lacks, and can choose the wrong order."], "caution": "Some of these results are doubtful; see the notes after them.", "structure": {"cell": {"a": 8.916, "b": 2.885, "c": 5.646, "beta": 108.36}, "sites": [["Fe", "2a", 0, 0, 0], ["Fe", "2c", 0, 0, 0.5], ["Fe", "4i", 0.3322, 0, 0.169], ["Ni", "4i", 0.3378, 0, 0.6717]], "relaxed_in": "r²SCAN", "before_relaxation": {"source": "a calculated one from the Alexandria database", "space_group": "Cm", "cell": {"a": 9.44, "b": 2.535, "c": 6.056, "beta": 107.29}, "sites": [["Fe", "2a", 0, 0, 0], ["Fe", "2a", 0.048, 0, 0.5854], ["Fe", "2a", 0.334, 0, 0.6673], ["Fe", "2a", 0.6787, 0, 0.3251], ["Ni", "2a", 0.3879, 0, 0.2578], ["Ni", "2a", 0.7145, 0, 0.9246]]}}, "values": {"formation_energy_eV_per_atom": -0.032, "energy_above_hull_meV_per_atom": 47, "cohesive_energy_eV_per_atom": 4.69, "band_gap_eV": 0.0, "states_at_fermi_level_per_eV_per_atom": 0.81, "unenhanced_sommerfeld_coefficient_mJ_per_K2_per_mol_of_atoms": 1.9, "density_g_per_cm3": 8.21, "volume_Å3_per_atom": 11.49, "magnetic_order": "ferromagnetic", "kind_of_order_is_decided_in_this_method": true, "net_moment_μB_per_formula_unit": 6.41, "dimensions_of_bonding": 3, "is_polar": false, "nearest_neighbours_Å": {"Fe–Ni": 2.43}, "neighbours": {"Fe1": "4 Ni at 2.43 Å and 10 Fe (4 at 2.48 and 6 at 2.81 to 2.88 Å)", "Fe2": "6 Ni (4 at 2.45 and 2 at 2.86 Å) and 8 Fe (4 at 2.46, 2 at 2.82 and 2 at 2.88 Å)", "Fe3": "5 Ni (2 at 2.46, 1 at 2.79 and 2 at 2.82 Å) and 9 Fe (6 at 2.46 to 2.48 and 3 at 2.81 to 2.88 Å)", "Ni": "10 Fe (6 at 2.43 to 2.46 and 4 at 2.79 to 2.86 Å) and 4 Ni (2 at 2.53 and 2 at 2.88 Å)"}, "lowest_mixture_of_other_formulas": [{"formula": "FeNi", "space_group": "P4/mmm", "share_of_atoms": 0.571, "formation_energy_eV_per_atom": -0.105, "structure_is_from": "the Materials Project"}, {"formula": "Fe8Ni", "space_group": "I4/mmm", "share_of_atoms": 0.429, "formation_energy_eV_per_atom": -0.044, "structure_is_from": "Alexandria"}], "energy_above_that_mixture_meV_per_atom": 47}, "notes_on_the_results": {"notes": ["The crystal's relaxation moved far from the starting structure.", "The crystal's relaxation began in space group Cm with 6 atoms in the primitive cell, and ended within 0.03 Å of the higher symmetry of space group C2/m.", "Another structure of this formula, one from Alexandria in space group Cmcm, lies 10 meV per atom below the crystal. That structure has a formation energy of −0.042 eV per atom and 11.6 Å³ per atom, and is listed with 6 atoms in its primitive cell. On its own mesh of k-points, that structure's gap is zero in r²SCAN."]}, "run_times": {"relaxation_and_ground_state": ["The learned potential PET-OMat, first guess at the structure, which DFT may not use (6 atoms): 10 s on 4 vCPUs (AMD EPYC).", "r²SCAN single point, 2 runs (6 atoms): 18 s (120 k-points, spin-polarised) and 34 s (784 k-points, light settings) on 4 vCPUs (Intel Xeon).", "r²SCAN single point, 22 runs (spin-polarised): from 8 s (6 atoms, 768 k-points, light settings) to 47 s (12 atoms, 400 k-points, light settings) on 16 vCPUs (Intel Xeon), summing to 7.2 min.", "r²SCAN relaxation, 7 runs (spin-polarised): from 30 s (12 atoms, 320 k-points, 5 steps) to 95 s (6 atoms, 1,600 k-points, 6 steps) on 16 vCPUs (Intel Xeon), summing to 7.6 min.", "r²SCAN single point (6 atoms, 768 k-points, spin-polarised, light settings): 86 s on 16 vCPUs (Intel Xeon).", "r²SCAN single point with band energies, 2 runs (6 atoms, 1,600 k-points, spin-polarised): 46 s (bands at 435 k-points) and 52 s (bands at 434 k-points) on 16 vCPUs (Intel Xeon).", "Together these used 4.8 vCPU-hours."]}}